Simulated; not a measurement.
{"formula": "TlMnCl3", "space_group": "Pnma", "property": "band gap and magnetic moments under pressure", "method": {"name": "r²SCAN+U+rVV10 (U = 1.7 eV on Mn), from cells of slightly less and more volume with the shape and atoms relaxed, at 0 K", "program": "dft", "known_error": "In our tests of r²SCAN on nine mostly stiff crystals without moments, the gap's dE/d ln V was on average 1.0 eV from the measured one and its dE/dP 7 meV per GPa, though a soft crystal's error per GPa can be many times that, and those tests say nothing of a magnet's slopes."}, "notes": ["The slopes leave out spin–orbit coupling, which can change them.", "The remaining notes are on the crystal's structure and ground state.", "In our tests on five chlorides and bromides, the gap in r²SCAN with a U was up to 1.5 eV too narrow.", "With spin–orbit coupling a gap in r²SCAN+U+rVV10 is usually too narrow, so it needn't be nearer the real one than the gap without.", "r²SCAN+U+rVV10 can choose the wrong magnetic order, or give one to a crystal that really has none."], "caution": "Some of these results are doubtful; see the notes after them.", "structure": {"cell": {"a": 8.848, "b": 3.807, "c": 14.618}, "sites": [["Tl", "4c", 0.0643, 0.25, 0.1752], ["Mn", "4c", 0.3367, 0.25, 0.9439], ["Cl", "4c", 0.2196, 0.25, 0.7925], ["Cl", "4c", 0.3264, 0.25, 0.5022], ["Cl", "4c", 0.4758, 0.25, 0.1002]], "relaxed_in": "r²SCAN+U+rVV10 (U = 1.7 eV on Mn)", "starting_structure": "a calculated one from the Materials Project"}, "values": {"gap_slope_with_pressure_meV_per_GPa": null, "gap_slope_with_log_volume_eV": null, "least_direct_gap_slope_with_log_volume_eV": null, "log_moment_slope_with_log_volume": 0.01, "hydrostatic_bulk_modulus_GPa": 30.3}, "ground_state": {"method": "r²SCAN+U+rVV10", "program": "dft", "energy_above_hull_meV_per_atom": 0, "band_gap_eV": 3.18, "band_gap_with_spin_orbit_eV": 2.91, "magnetic_order": "antiferromagnetic", "kind_of_order_is_decided_in_this_method": false}, "notes_on_the_results": {"notes": ["With 2% less and more volume (steps of 0.02 in ln V), and the shape and atoms relaxed, in the same magnetic order, the pressure changes by +0.64 and −0.57 GPa, which is a bulk modulus of 30.3 GPa. Each 1% of volume changes a by 0.46%, b by 0.25% and c by 0.29%.", "The r²SCAN+U+rVV10 gap changes by −20 meV when squeezed and by +2 meV when stretched. Those make no single slope. The squeezed side alone gives a dE/d ln V of 1.02 eV and the stretched side 0.09, and neither counts as a result.", "The least direct gap changes by +8 meV when squeezed and by −18 meV when stretched. Those make no single slope. The squeezed side alone gives a dE/d ln V of −0.38 eV and the stretched side −0.90, and neither counts as a result.", "The integral of the spin density's size, which is 1.00 μB per atom, changes by −0.02% when squeezed and by +0.02% when stretched, so d ln m/d ln V is 0.01.", "The remaining notes are on the crystal's structure and ground state.", "The magnetic order is undecided, since the lowest states are too close to rank with confidence.", "The gap depends on the order: in r²SCAN+U+rVV10 and on the same k-points, another state, with a net moment of 5.0 μB per formula unit, has a gap that is 0.15 eV narrower."]}, "run_times": {"this_property": ["r²SCAN+U+rVV10 relaxation in a fixed cell, 6 runs (20 atoms, 84 k-points, spin-polarised): from 20 s (1 step) to 53 s (4 steps) on 16 vCPUs (AMD EPYC), summing to 3.8 min.", "r²SCAN+U+rVV10 single point with band energies, 3 runs (20 atoms, 84 k-points, spin-polarised): from 26 s to 42 s (both of those: bands at 51 k-points) on 16 vCPUs (AMD EPYC), summing to 1.8 min.", "Together these used 89 vCPU-minutes."]}}